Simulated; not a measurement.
{"fragment": "OSiO", "formula": "SiO2", "face": "θ-CuAl₂(001)", "about": "Part of a survey of atoms and small clusters of C, B, Si and P, some with N or O, which a precursor or co-reactant might leave in the thermal atomic layer deposition of CuAl2 on itself. The slab was cut from the crystal at rev-vdW-DF2's lattice (a = 6.044, c = 4.870 Å), and is 7.1 Å thick, with its lowest 55% of atoms held and Al outermost. In rev-vdW-DF2 it had the lowest surface energy of 29 endings of 9 low-index faces that aren't polar, each in its smallest cell, at chemical potentials midway between those of the film's equilibria with its two neighbouring solids. In rev-vdW-DF2's tests of this slab with Cl, CO and an adatom, a finer k-mesh than the energies' moved an energy of adsorption by up to 0.07 eV (5.8%), a wider cell (where the site was the same) by 0.02 eV (1.8%), and more held layers by 0.10 eV (8.0%), where the percentages are of those energies' mean size. The film is taken to be this form of the crystal, though it may grow in another, or be amorphous.", "method": "Plane-wave PAW DFT. rev-vdW-DF2 made the structures and vibrations, from starts that learned potentials proposed, and r²SCAN+rVV10, optB88-vdW and RPBE are single points on those structures. optB88-vdW is close kin to rev-vdW-DF2, so their agreement shows little, and RPBE has no dispersion, so it binds large fragments too weakly. A star marks what is adsorbed. Each fragment is alone in its cell on a clean face, where a film that grows is crowded and rough. Energies are electronic, with no zero-point energy unless they say so. The slab is Al64Cu24, with its lowest 48 atoms held, in a cell of 1.46 nm² by 22.5 Å, with a dipole correction. Its k-mesh is 3×3 for structures and 3×3 for energies, which are extrapolated from a Gaussian smearing of 0.2 eV. Each energy had a search for lower electronic states. rev-vdW-DF2's also tested for a magnet, and the other methods have spin only where it found one. Free molecules and solids were relaxed in rev-vdW-DF2 too, in cells and meshes of their own, and each method has one cutoff for them and the slab. Atoms count as bonded within 1.22 times the sum of their covalent radii plus 0.1 Å, and hollows of different stacking aren't told apart. Wavenumbers are with the slab held still, so by the reduced mass the stretch of a bond to one of its atoms is too low, by up to about half where that atom is much the lighter.", "search": "The learned potential PET-MAD relaxed 112 starts, which were made by docking it at random sites. It then tried 64 changes to the lowest. Another learned potential relaxed 144 more starts. DFT relaxed 5 of the proposed structures.", "known_errors": ["Against 9 binding energies of H, O and small molecules on Ru, Rh and Ir, derived from measurements, the mean absolute error was 0.33 eV (29% of the mean size) in rev-vdW-DF2, 0.49 (43%) in r²SCAN+rVV10, 0.33 (29%) in optB88-vdW and 0.29 (25%) in RPBE. In rev-vdW-DF2, all of them were too strong. RPBE's error is mostly that of NH₃ and two alkanes, which it binds too weakly or not at all. In rev-vdW-DF2, 7 differences between them of over 0.2 eV (0.61 on average) were 25% off, and 100% had the right sign. So rev-vdW-DF2 missed our pass mark (0.2 eV and 25%, with differences under 50% off and 85% right in sign). Trends between faces are barely tested. No measured case had a halogen, a precursor or a large ligand, or was on Mo or a compound.", "No measured case had B, Si, P, a bare cluster or a C–C scission, and the error in an energy of formation grows with each atom.", "A random 75 early fragments were searched again, about three times as hard and from another seed. In rev-vdW-DF2 that found a state over 0.1 eV lower (3% of a mean formation energy) in 6 of them, by at most 0.8 eV. The larger ones among them had had about 50 to 65 starts on PET-MAD, where later ones have 112."], "first_starts_that_became_something_else_on_PET-MAD": {"SiO* + O*": 4}, "formation_energy_eV": {"reaction": "2 H2O(g) + SiH4(g) → OSiO* + 4 H2(g)", "rev-vdW-DF2": -3.28, "r²SCAN+rVV10": -3.16, "optB88-vdW": -3.62, "RPBE": -2.31, "range": "1.31 eV, 42% of their mean size (0.46 eV without RPBE)", "signs": "agree"}, "in_rev-vdW-DF2": {"bonded": "O to 2 Al (×2); Si to 2 Al", "bonds_to_the_slab_Å": {"O1–Al(s)": [1.87, 1.93], "Si2–Al(s)": [2.58, 2.78], "O3–Al(s)": [1.87, 1.93]}, "own_bonds_Å": {"O1–Si2": 1.77, "Si2–O3": 1.77}, "bader_charge_e": -2.45, "bader_charges_e": {"O1": -1.72, "Si2": 0.98, "O3": -1.72}, "work_function_eV": {"clean": 4.06, "with_it": 4.25}, "largest_move_of_a_slab_atom_Å": 0.97, "wavenumbers_cm-1": "158 199 256 306 324 334 489 582 650", "poses_and_their_eV_above_it_on_the_structures_mesh": [["O to 2 Al (×2); Si to 2 Al", 0.0], ["O to 1 Al (×2); Si to 3 Al", 0.12], ["O to 2 Al; O to 1 Al", 0.12], ["O to 2 Al; Si to 1 Al; O to 1 Al", 0.16], ["O to 1 Al (×2); Si to 3 Al and 1 Cu", 0.24]], "structure_Å": "O1 0.00 0.00 1.44; Si2 -0.16 1.55 2.27; O3 -1.72 1.72 1.44; Al(s) -1.58 0.13 0.34; Al(s) 1.34 -0.61 0.29; Al(s) 1.12 2.83 0.43; Al(s) -2.33 3.05 0.29"}, "notes_on_the_results": {"doubts": ["It moves an atom of the slab by 0.97 Å, so it doesn't simply lie on the face as that was cut."]}, "run_times": ["a search for a fragment's poses with the learned potential PET-MAD (91 atoms): 408 s on 16 vCPUs (Intel Xeon).", "relaxations with a learned potential, and not DFT (91 atoms): 17 s on one shared H100.", "rev-vdW-DF2 relaxation of a slab, 6 runs (88 to 91 atoms): 45 to 148 s each on 16 vCPUs (AMD EPYC, Intel Xeon).", "rev-vdW-DF2 single point on a slab, with a search for lower electronic states, 3 runs (88 to 91 atoms): 23 to 221 s each on 16 vCPUs (AMD EPYC).", "r²SCAN+rVV10 single point on a slab, with a search for lower electronic states, 2 runs (88 to 91 atoms): 96 to 312 s each on 16 vCPUs (AMD EPYC, Intel Xeon).", "optB88-vdW single point on a slab, with a search for lower electronic states, 2 runs (88 to 91 atoms): 29 to 84 s each on 16 vCPUs (AMD EPYC, Intel Xeon).", "RPBE single point on a slab, with a search for lower electronic states, 2 runs (88 to 91 atoms): 28 to 36 s each on 16 vCPUs (AMD EPYC).", "rev-vdW-DF2 force constants of an adsorbate by finite differences in the DFT code (91 atoms): 744 s on 16 vCPUs (Intel Xeon)."]}